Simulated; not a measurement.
{"formula": "Rb2NaInBi2", "space_group": "Ibam", "property": "electric field gradients and quadrupole couplings", "method": {"name": "r²SCAN+rVV10", "program": "dft", "known_error": "In our tests on 74 crystals, 83 quadrupole couplings of various elements lay typically 10% from the measured ones, and within 25% four times in five, though small ones can be far off."}, "notes": ["The gradients are for atoms at rest. Vzz is the tensor's principal value of largest size. A coupling is the size of eQVzz/h, for the isotope's tabulated quadrupole moment Q (Stone, IAEA, INDC(NDS)-0833, 2021, and for Bi arXiv:2503.19488). The gradients are calculated with harder PAW data than usual, which can change the gradients at elements other than Bi by about a tenth.", "Spin–orbit coupling is left out, which can move the gradients at and beside In and Bi. In our tests it moved some heavy elements' by next to nothing, and Bi's in Bi₂Se₃ by over half.", "The remaining notes are on the crystal's structure and ground state.", "The ground state's two gaps alone don't show whether spin–orbit coupling has inverted the bands.", "Without spin–orbit coupling, the gap in r²SCAN+rVV10 of a compound of Pb, Bi or Po can be far wider than the real one, as it is in PbTe and Bi₂Te₃.", "With spin–orbit coupling a gap in r²SCAN+rVV10 is usually too narrow, unless the bands are inverted, so it needn't be nearer the real one than the gap without."], "values": {"sites": {"Rb": {"Vzz_1e21_V_per_m2": -2.16, "asymmetry": 0.06, "isotope": "87Rb", "quadrupole_coupling_size_MHz": 6.97, "highest_NQR_line_MHz": 3.49}, "Na": {"Vzz_1e21_V_per_m2": 0.54, "asymmetry": 0.35, "isotope": "23Na", "quadrupole_coupling_size_MHz": 1.35, "highest_NQR_line_MHz": 0.69}, "In": {"Vzz_1e21_V_per_m2": 2.75, "asymmetry": 0.18, "isotope": "115In", "quadrupole_coupling_size_MHz": 51.3, "highest_NQR_line_MHz": 8.53}, "Bi": {"Vzz_1e21_V_per_m2": -53.7, "asymmetry": 0.07, "Vzz_axis": "at 87° to its shortest bond (to In)", "isotope": "209Bi", "quadrupole_coupling_size_MHz": 548, "highest_NQR_line_MHz": 91.3}}}, "structure": {"cell": {"a": 7.336, "b": 16.797, "c": 7.371}, "sites": [["Rb", "8j", 0.2386, 0.1693, 0], ["Na", "4a", 0, 0, 0.25], ["In", "4b", 0.5, 0, 0.25], ["Bi", "8j", 0.2224, 0.3978, 0]], "relaxed_in": "r²SCAN+rVV10", "starting_structure": "a calculated one, made by putting other elements into a structure from the Materials Project or the Crystallography Open Database and relaxing it with the learned potential PET-OMat"}, "ground_state": {"method": "r²SCAN+rVV10", "program": "dft", "energy_above_hull_meV_per_atom": 0, "magnetic_order": "none"}, "notes_on_the_results": {"notes": ["Among the atoms of Bi, Vzz lies along 2 different directions.", "By Löwdin's projections, Bi's p orbital along the axis of Vzz holds 1.63 electrons, and the two across it 1.26 each on average. These counts move charge from anions to cations, so they compare only between sites with like neighbours, and to about 0.03 electron. In our tests such counts followed large changes of a gradient, but not always those of about 10%."]}, "run_times": {"this_property": ["r²SCAN+rVV10 single point with electric field gradients (12 atoms, 75 k-points, 800 eV cutoff): 84 s on 4 vCPUs (Intel Xeon).", "r²SCAN+rVV10 single point (12 atoms, 75 k-points): 40 s on 4 vCPUs (Intel Xeon).", "Together these used 8.3 vCPU-minutes."]}}